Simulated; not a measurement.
{"formula": "ScMn4Ge6", "space_group": "I-42m", "property": "electric field gradients and quadrupole couplings", "method": {"name": "r²SCAN", "program": "dft", "known_error": "In our tests on 74 crystals, none a known magnet or with a U, 83 quadrupole couplings lay typically 10% from the measured ones, but small ones can be far off, and in four salts with nearly degenerate d orbitals Fe's Mössbauer splittings were mostly 1.6 to 3 times too large."}, "notes": ["The gradients are for atoms at rest. Vzz is the tensor's principal value of largest size. A coupling is the size of eQVzz/h, for the isotope's tabulated quadrupole moment Q (Stone, IAEA, INDC(NDS)-0833, 2021). A site's number counts its element's sites in the structure's order.", "The remaining notes are on the crystal's structure and ground state.", "r²SCAN can give a metal moments that are too large, or that the real one lacks, and can choose the wrong order."], "caution": "Some of these results are doubtful; see the notes after them.", "structure": {"cell": {"a": 6.341, "c": 8.835}, "sites": [["Sc", "2a", 0, 0, 0], ["Mn", "8i", 0.1648, 0.1648, 0.4235], ["Ge", "4c", 0, 0.5, 0], ["Ge", "8i", 0.1873, 0.1873, 0.7059]], "relaxed_in": "r²SCAN", "starting_structure": "a calculated one from the Alexandria database"}, "values": {"sites": {"Sc": {"Vzz_1e21_V_per_m2": 3.69, "asymmetry": 0.18, "Vzz_axis": "along c", "isotope": "45Sc", "quadrupole_coupling_size_MHz": 19.6, "highest_NQR_line_MHz": 4.19}, "Mn": {"Vzz_1e21_V_per_m2": -4.94, "asymmetry": 0.52, "isotope": "55Mn", "quadrupole_coupling_size_MHz": 39.4, "highest_NQR_line_MHz": 11.3}, "Ge1": {"Vzz_1e21_V_per_m2": 15.8, "asymmetry": 0.54, "isotope": "73Ge", "quadrupole_coupling_size_MHz": 74.8, "highest_NQR_line_MHz": 12.2}, "Ge2": {"Vzz_1e21_V_per_m2": -20.0, "asymmetry": 0.2, "isotope": "73Ge", "quadrupole_coupling_size_MHz": 94.6, "highest_NQR_line_MHz": 15.7}}}, "ground_state": {"method": "r²SCAN", "program": "dft", "energy_above_hull_meV_per_atom": 219, "magnetic_order": "antiferromagnetic"}, "notes_on_the_results": {"notes": ["At Mn, Ge1 and Ge2, a coarser mesh of k-points may change the gradient by up to a quarter, or by 0.04 × 10²¹ V/m² where it is small.", "The gradients are those of the magnetic state, whose order, uneven filling of the orbitals or slight distortion can give a site a gradient or an asymmetry that the structure's symmetry forbids. Where it makes a site's atoms differ, the largest is given. Vzz runs from −4.94 to −3.89 at Mn and from −20.0 to −17.6 at Ge2. An NQR line leaves out the hyperfine field of that order, which would split it.", "The remaining notes are on the crystal's structure and ground state.", "In its magnetic order, a distortion shifts atoms by up to 0.04 Å, which is averaged out in the structure that is given."]}, "run_times": {"this_property": ["r²SCAN single point with electric field gradients, 2 runs (22 atoms, spin-polarised): 96 s (256 k-points) and 2.2 min (500 k-points) on 16 vCPUs (Intel Xeon)."]}}